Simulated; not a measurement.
{"formula": "Rb2Sc2PaS6", "space_group": "C2/m", "property": "band gap and magnetic moments under pressure", "method": {"name": "r²SCAN+rVV10, from cells of slightly less and more volume with the shape and atoms relaxed, at 0 K", "program": "dft", "known_error": "In our tests of r²SCAN on nine mostly stiff crystals without moments, the gap's dE/d ln V was on average 1.0 eV from the measured one and its dE/dP 7 meV per GPa, though a soft crystal's error per GPa can be many times that, and those tests say nothing of a magnet's slopes."}, "notes": ["The remaining notes are on the crystal's structure and ground state.", "Few compounds of Pa have been made, so a missing competing phase is likelier than usual.", "A partly filled 5f shell has several states in r²SCAN, and a calculation can end in one that is up to 0.1 eV per atom above the lowest, with another gap and another ranking of the magnetic orders.", "r²SCAN puts the filled 5f levels of protactinium too high and the empty ones too low, so the real gap may be much wider than r²SCAN's.", "The ground state's two gaps alone don't show whether spin–orbit coupling has inverted the bands.", "With spin–orbit coupling a gap in r²SCAN+rVV10 is usually too narrow, unless the bands are inverted, so it needn't be nearer the real one than the gap without.", "r²SCAN+rVV10 can choose the wrong magnetic order, or give one to a crystal that really has none."], "caution": "Some of these results are doubtful; see the notes after them.", "values": {"gap_slope_with_pressure_meV_per_GPa": -68.3, "gap_slope_with_log_volume_eV": 2.73, "least_direct_gap_slope_with_log_volume_eV": 2.29, "log_moment_slope_with_log_volume": 0.19, "hydrostatic_bulk_modulus_GPa": 40.0}, "structure": {"cell": {"a": 6.672, "b": 11.631, "c": 8.059, "beta": 105.94}, "sites": [["Rb", "4g", 0, 0.1656, 0], ["Sc", "4h", 0, 0.3334, 0.5], ["Pa", "2c", 0, 0, 0.5], ["S", "4i", 0.2853, 0, 0.315], ["S", "8j", 0.2329, 0.1729, 0.6841]], "relaxed_in": "r²SCAN+rVV10", "starting_structure": "a calculated one from the Alexandria database"}, "ground_state": {"method": "r²SCAN+rVV10", "program": "dft", "energy_above_hull_meV_per_atom": 10, "band_gap_eV": 0.3, "band_gap_with_spin_orbit_eV": 0.19, "magnetic_order": "ferromagnetic", "kind_of_order_is_decided_in_this_method": false}, "notes_on_the_results": {"notes": ["With 1% less and more volume (steps of 0.01 in ln V), and the shape and atoms relaxed, in the same magnetic order, the pressure changes by +0.41 and −0.39 GPa, which is a bulk modulus of 40.0 GPa. Each 1% of volume changes a by 0.28%, b by 0.25% and c by 0.46%, and the angles too.", "The r²SCAN+rVV10 gap changes by −28 meV when squeezed and by +27 meV when stretched, so dE/d ln V is 2.73 eV and dE/dP is −68.3 meV per GPa.", "The least direct gap changes by −23 meV when squeezed and by +23 meV when stretched, so its dE/d ln V is 2.29 eV and its dE/dP is −57.1 meV per GPa.", "The integral of the spin density's size, which is 0.11 μB per atom, changes by −0.20% when squeezed and by +0.19% when stretched, so d ln m/d ln V is 0.19. The net moment doesn't change.", "Spin–orbit coupling may invert the bands, and these values, which leave it out, could then be far off.", "The remaining notes are on the crystal's structure and ground state.", "The ground state's moments on protactinium are the spins alone, without the orbital moments that spin–orbit coupling brings. The real moments on protactinium, and their order, may be quite different, or they may vanish.", "The magnetic order is undecided, since the lowest states are too close to rank with confidence."]}, "run_times": {"this_property": ["r²SCAN+rVV10 relaxation in a fixed cell, 9 runs (11 atoms, 180 k-points, spin-polarised): from 68 s (1 step) to 3.3 min (6 steps) on 16 vCPUs, summing to 20 min.", "r²SCAN+rVV10 single point with band energies, 3 runs (11 atoms, 180 k-points, bands at 115 k-points, spin-polarised): 20 to 55 s each on 16 vCPUs (Intel Xeon), summing to 1.9 min.", "Together these used 5.9 vCPU-hours."]}}